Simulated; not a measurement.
{"formula": "Cs2RbCdF6", "space_group": "Fm-3m", "property": "relaxed structure and formation energy", "method": {"name": "r²SCAN", "program": "dft", "known_error": "On oxides and halides in our tests, it missed measured formation enthalpies by 0.07 eV per atom and volumes by 1% on average. Its competing phases and elements may have used any of our builds. Put on one zero, their energies agreed within 0.13 meV per atom in nine of ten, but about one magnetic run in fifty ended in another state."}, "notes": ["A learned potential took the relaxation's first steps, and DFT finished it. No distortion of lower symmetry was looked for, except any that an order of spins or orbitals brings, so the crystal may be unstable against one.", "The hull is built from a list of measured and predicted phases of these elements, in the same method. Most of those were relaxed by a learned potential and then loosely by DFT, which in a few left the potential's cell as it was.", "The states at the Fermi level are averaged over about 0.1 eV.", "The formation energy is relative to bcc Cs, bcc Rb, hcp Cd and F₂ molecules.", "Our list of phases has no other structure of this formula, so none was compared.", "Without a U, r²SCAN can turn an insulating oxide or halide with moments into a metal.", "r²SCAN can give a metal moments that are too large, or that the real one lacks, and can choose the wrong order."], "caution": "Some of these results are doubtful; see the notes after them.", "structure": {"cell": {"a": 9.477}, "sites": [["Cs", "8c", 0.25, 0.25, 0.25], ["Rb", "4a", 0, 0, 0], ["Cd", "4b", 0.5, 0.5, 0.5], ["F", "24e", 0.2754, 0, 0]], "relaxed_in": "r²SCAN", "before_relaxation": {"source": "a calculated one from the Alexandria database", "space_group": "Fm-3m", "cell": {"a": 9.667}, "sites": [["Cs", "8c", 0.25, 0.25, 0.25], ["Rb", "4a", 0, 0, 0], ["Cd", "4b", 0.5, 0.5, 0.5], ["F", "24e", 0.2748, 0, 0]]}}, "values": {"formation_energy_eV_per_atom": -2.54, "energy_above_hull_meV_per_atom": 20, "cohesive_energy_eV_per_atom": 3.39, "band_gap_eV": 0.0, "states_at_fermi_level_per_eV_per_atom": 0.56, "unenhanced_sommerfeld_coefficient_mJ_per_K2_per_mol_of_atoms": 1.32, "density_g_per_cm3": 4.51, "volume_Å3_per_atom": 21.28, "magnetic_order": "ferromagnetic", "kind_of_order_is_decided_in_this_method": false, "net_moment_μB_per_formula_unit": 1.0, "dimensions_of_bonding": 3, "is_polar": false, "nearest_neighbours_Å": {"Cd–F": 2.13, "Rb–F": 2.61, "Cs–F": 3.36}, "neighbours": {"Cs": "12 F at 3.36 Å [CsF₁₂ cuboctahedron]", "Rb": "6 F at 2.61 Å [RbF₆ octahedron]", "Cd": "6 F at 2.13 Å [CdF₆ octahedron]", "F": "1 Cd at 2.13 Å, 1 Rb at 2.61 Å and 4 Cs at 3.36 Å"}, "lowest_mixture_of_other_formulas": [{"formula": "Cs2CdF4", "space_group": "I4/mmm", "share_of_atoms": 0.7, "formation_energy_eV_per_atom": -2.783, "structure_is_by_analogy": true}, {"formula": "RbF2", "space_group": "I4/mmm", "share_of_atoms": 0.3, "formation_energy_eV_per_atom": -2.038, "structure_is_from": "Alexandria"}], "energy_above_that_mixture_meV_per_atom": 20}, "notes_on_the_results": {"notes": ["The magnetic order is undecided, since the lowest states are too close to rank with confidence.", "The Cd ions lie on a symmetry axis and, by a rough count from the net moment, may have their d level partly filled. Uniform strains that split it led to no clearly lower state, but no run started from a Jahn–Teller distortion that alternates from ion to ion. So r²SCAN could have missed a gap that needs such a distortion, or an order of the orbitals or charges."]}, "run_times": {"relaxation_and_ground_state": ["The learned potential PET-MAD, first guess at the structure, which DFT may not use (10 atoms): 12 s on 4 vCPUs (Intel Xeon).", "r²SCAN single point, 12 runs: from 7 s (10 atoms, 4×4×4 k-mesh, spin-polarised) to 22 s (20 atoms, 64 k-points, spin-polarised, light settings) on 4 vCPUs (Intel Xeon), summing to 2.5 min.", "r²SCAN single point, 2 runs (spin-polarised): 17 s (20 atoms, 216 k-points) and 21 s (40 atoms, 64 k-points, light settings) on 16 vCPUs (Intel Xeon).", "r²SCAN relaxation (10 atoms, 6×6×6 k-mesh, spin-polarised, 5 steps): 10 s on 16 vCPUs (Intel Xeon).", "r²SCAN single point with band energies (10 atoms, 432 k-points, bands at 45 k-points, spin-polarised): 5 s on 16 vCPUs (AMD EPYC).", "r²SCAN single point with band energies (10 atoms, 432 k-points, bands at 11 k-points, spin-polarised): 15 s on 4 vCPUs (Intel Xeon).", "Together these used 26 vCPU-minutes."]}}